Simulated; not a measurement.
{"formula": "Ge3Si2O(PO4)6", "space_group": "P-31c", "property": "Seebeck coefficient against doping and temperature", "of": {"carriers": "electrons"}, "method": {"name": "Boltzmann equation at a constant relaxation time, on HSE06's bands without spin–orbit coupling, as our own script fitted them to its levels and r²SCAN's", "program": "The DFT code and BoltzTraP2 26.3.1", "known_error": "In our only tests with gaps over 1 eV in r²SCAN, on three oxides and TiCoSb, whose gaps reach 2.2 eV, it fell short of all 14 measured coefficients, typically by a third. Those tests were with spin–orbit coupling. Our checks add no k-points between the lines that a note describes, so a value can occasionally be off by several times what they show, above all where many bands cross near an edge, as in a supercell."}, "notes": ["Each mass is that of one parabolic band with as many electrons and the same conductivity or Seebeck coefficient.", "The values without an axis are for grains of all orientations side by side.", "While one sign of carrier conducts, the coefficient depends on how the relaxation time changes with energy, and not on its length. The second set of values has scattering in proportion to the density of states, which in doped crystals missed measurements by more, nearly always falling short, and sometimes had the wrong sign.", "The highest power factor is sought among the dopings of 10¹⁷ to 10²¹ per cm³ that give the coefficient the carriers' own sign, and leave the Fermi level within 0.5 eV of the gap.", "Doping only moves the Fermi level in the static crystal's bands, which is crude at 10²¹ per cm³. Phonon drag and polarons are left out, and whether the crystal can be so doped or so heated isn't calculated.", "The remaining notes are on the crystal's structure and ground state.", "The gap in r²SCAN is typically 20 to 30% too narrow, by our tests."], "caution": "Some of these results are doubtful; see the notes after them.", "structure": {"cell": {"a": 7.98, "c": 16.496}, "sites": [["Ge", "2c", "1/3", "2/3", 0.25], ["Ge", "4f", "1/3", "2/3", 0.5241], ["Si", "4e", 0, 0, 0.1531], ["P", "12i", 0.0475, 0.3855, 0.3922], ["O", "2a", 0, 0, 0.25], ["O", "12i", 0.0463, 0.207, 0.8828], ["O", "12i", 0.1155, 0.5405, 0.9105], ["O", "12i", 0.1373, 0.4717, 0.311], ["O", "12i", 0.1988, 0.4445, 0.4592]], "relaxed_in": "r²SCAN", "starting_structure": "a measured one from the Crystallography Open Database"}, "values": {"net_doping_per_cm3": [1e+18, 1e+19, 1e+20, 1e+21], "seebeck_coefficient_microvolt_per_K": {"300 K": [-436, -243, -87, -17], "600 K": [-527, -331, -150, -30], "900 K": [-580, -382, -193, -41]}, "seebeck_coefficient_with_scattering_by_density_of_states_microvolt_per_K": {"300 K": [-388, -198, -56, 7], "600 K": [-476, -280, -106, 10], "900 K": [-525, -328, -142, 7]}, "seebeck_coefficient_by_axis_microvolt_per_K": {"a": {"300 K": [-435, -242, -85, -19], "600 K": [-526, -329, -149, -33], "900 K": [-579, -381, -193, -43]}, "c": {"300 K": [-436, -244, -90, null], "600 K": [-530, -334, -153, null], "900 K": [-581, -383, -193, null]}}, "conductivity_over_relaxation_time_1e18_per_ohm_m_s": {"300 K": [0.043, 0.43, 4.1, 28], "600 K": [0.041, 0.41, 3.9, 26], "900 K": [0.039, 0.38, 3.7, 24]}, "conductivity_over_relaxation_time_by_axis_1e18_per_ohm_m_s": {"a": {"300 K": [0.04, 0.4, 3.8, 26], "600 K": [0.038, 0.38, 3.6, 25], "900 K": [0.035, 0.35, 3.4, 23]}, "c": {"300 K": [0.049, 0.49, 4.7, null], "600 K": [0.048, 0.47, 4.6, null], "900 K": [0.045, 0.45, 4.4, null]}}, "fermi_level_above_the_conduction_band_bottom_eV": {"300 K": [-0.06, 0.0, 0.11, 0.47], "600 K": [-0.19, -0.06, 0.09, 0.45], "900 K": [-0.33, -0.15, 0.06, 0.44]}, "conductivity_mass_in_electron_masses": {"300 K": [0.65, 0.66, 0.69, 1.0], "600 K": [0.69, 0.69, 0.71, 1.1], "900 K": [0.73, 0.73, 0.76, 1.2]}, "seebeck_mass_in_electron_masses": {"300 K": [0.64, 0.64, 0.66, 0.55], "600 K": [0.65, 0.65, 0.66, 0.49], "900 K": [0.65, 0.65, 0.65, 0.46]}, "highest_power_factor_over_relaxation_time_1e10_W_per_m_K2_s": {"300 K": 3.3, "600 K": 8.9, "900 K": 14}, "doping_at_that_power_factor_per_cm3": {"300 K": 4e+19, "600 K": 1e+20, "900 K": 2e+20}, "seebeck_coefficient_at_that_power_factor_microvolt_per_K": {"300 K": -133, "600 K": -140, "900 K": -156}, "gap_of_these_bands_eV": 6.62}, "ground_state": {"method": "r²SCAN", "program": "dft", "energy_above_hull_meV_per_atom": 0, "magnetic_order": "none"}, "notes_on_the_results": {"notes": ["The bands are r²SCAN's, corrected by a fit to HSE06's own levels at 33 k-points. Near the edges the fit misses a point that is left out of it by about 1 meV, on average.", "The bands have a gap of 6.62 eV, against a gap of 5.36 eV in r²SCAN.", "These bands leave out spin–orbit coupling, which in so large a cell could need more than the 108 GiB of memory that we gave a run. It would change the coefficient wherever it splits or moves a band's edge. In the DFT code's r²SCAN, the bands have a gap of 5.36 eV with it, and a gap of 5.36 eV without.", "The sums count the calculated bands' states within 1.2 eV of the band edges, with BoltzTraP2's limit on the Fermi function's argument (fd._FD_XMAX) set to 60. For the second set, our script finds the mean squared velocity at each energy in bins of 0.005 meV, on up to eight randomly shifted k-meshes.", "BoltzTraP2 interpolated the bands from 121 k-points that symmetry leaves distinct, and misses further points near the edges by about 1 meV. The crystal's lattice planes lie up to 16.5 Å apart, so each k-point near a band edge was put on a line of 12 across the zone, at right angles to those planes. As a check, the sums were repeated with lines of half as many, and with a Fourier series that is smoother from one line to the next, each time with other random shifts. That changes the given tables of Seebeck coefficients and conductivities by 3% or less, with a coefficient's size taken as at least 86 μV/K and at most 500. Any that it changes by over 5%, or doesn't give, is null, as is an axis's coefficient wherever its conductivity is. So is any mass or power factor that rests on one, or itself changes by over 10%, or whose best doping isn't settled."]}, "run_times": {"this_property": ["r²SCAN single point with band energies, 4 runs (72 atoms, 12 k-points): from 18 s (bands at 3 k-points) to 78 s (bands at 39 k-points) on 16 vCPUs (Intel Xeon), summing to 2.6 min.", "Gaussian-process model of a hybrid's correction to the bands, 3 runs: 1 s each on 4 vCPUs (Intel Xeon), summing to 3 s.", "HSE06 single point with band energies, 5 runs (72 atoms, 9 k-points, bands at 6 k-points, light settings): 40 to 82 s each on 32 vCPUs, summing to 5.8 min.", "r²SCAN single point with band energies, 2 runs (72 atoms, 12 k-points, bands at 44 k-points): 1.8 to 1.9 min each on 16 vCPUs (Intel Xeon).", "BoltzTraP2, band interpolation and Boltzmann transport, 3 runs (72 atoms, 32 bands): from 30 s (88 irreducible k-points) to 36 s (121 irreducible k-points) on 4 vCPUs (AMD EPYC), summing to 98 s.", "Together these used 4.9 vCPU-hours."]}}